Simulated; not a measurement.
{"formula": "K3MnCrO8", "space_group": "R3m", "property": "lattice thermal conductivity", "of": {"temperature_K": 600}, "method": {"name": "the phonons' Boltzmann equation with three-phonon, four-phonon and isotope scattering, and wave-like tunnelling between branches, on forces from r²SCAN", "program": "The DFT code, phono3py 4.13 and FourPhonon 1.3, with our own scripts for the force constants", "known_error": "In our tests near 300 K, some in PBEsol, crystals that were too anharmonic for this method or had imaginary modes came out at 0.3 to 4 times the measured value."}, "notes": ["The crystal is taken as perfectly ordered, and any mixing of its elements on one kind of site, as in a solid solution, would usually lower the conductivity, and greatly if their masses differ widely.", "An element's sites are numbered in the order in which the structure lists them.", "Wavevectors q are in the reciprocal axes of the conventional cell."], "caution": "Some of these results are doubtful; see the notes after them.", "structure": {"cell": {"a": 5.755, "c": 21.16}, "sites": [["K", "3a", 0, 0, 0], ["K", "3a", 0, 0, 0.1935], ["K", "3a", 0, 0, 0.4054], ["Mn", "3a", 0, 0, 0.6066], ["Cr", "3a", 0, 0, 0.7921], ["O", "3a", 0, 0, 0.5316], ["O", "3a", 0, 0, 0.8696], ["O", "9b", 0.1547, 0.8453, 0.7653], ["O", "9b", 0.1821, 0.8179, 0.2984]], "relaxed_in": "r²SCAN", "starting_structure": "a calculated one from the Materials Project"}, "values": {"conductivity_W_per_m_K": null}, "ground_state": {"method": "r²SCAN", "program": "dft", "energy_above_hull_meV_per_atom": 8, "magnetic_order": "none"}, "notes_on_the_results": {"notes": ["The conductivity isn't settled, since at 600 K the calculated widths of its phonons are on average 50.6% of their frequencies, counting none as over 100%, and we trust this perturbation theory only up to 8%. Without four-phonon scattering, whose calculated rates are unsure once they are so high, the mean width would be 8.5%. The fitted force constants give no imaginary phonon.", "The solution itself came to 0.79 W/(m K), as a mean over directions. That and the figures below may be far off, and count as no values. In our tests, crystals that were too anharmonic mostly came out at 0.4 to 0.9 times their measured conductivities, but CuI at 4 times. The force constants were fitted to the forces in 108 randomly displaced supercells, with Born charges found by perturbation theory with r²SCAN.", "By direction, the solution came to 0.79 W/(m K) in the plane of a and b, and 0.80 along c.", "The heat capacity is 2.42 MJ/(m³ K). In displacements as large as classical thermal motion's, the cubic forces are 22% of the harmonic ones. The strongest bonds set that figure, which says little of a loosely held atom. Over all the modes, most of which carry little heat, the phonons' widths are on average 50.6% of their frequencies, and would be 8.5% without four-phonon scattering. Four-phonon collisions make 68% of the scattering of those that carry the heat.", "Half of the heat is carried by phonons below 30 cm⁻¹, and nine tenths below 150, in a spectrum that reaches 1024 and whose widest gap runs from 425 to 902. Half is carried by free paths of over 0.88 nm, in modes that hold 0.26% of the heat capacity. Half is carried by phonons that are faster than 2.1 km/s, and half by those that live longer than 0.38 ps. These medians follow whichever modes still carry the heat, so more scattering can raise them.", "By frequency, in steps of 50 cm⁻¹ from zero, the shares of the heat are 68, 16, 6, 3, 0, 0, 0 and 2%, with 5% above 400. By branch, counted from the lowest at each wavevector, the first 6 carry 24, 31, 16, 2, 3 and 3%, and the other 33 together 22%.", "These are the 8 modes with the largest shares of the heat on this mesh of 729 wavevectors, each with its number of equivalent wavevectors, its frequency, speed and lifetime, and their joint share: branch 3 at q = (1/9, 0, 0), ×6, 30 cm⁻¹, 3.8 km/s, 0.93 ps, 9.6%; branch 2 at q = (1/9, 0, 0), ×6, 18 cm⁻¹, 2.4 km/s, 1.9 ps, 7.7%; branch 1 at q = (0, 0, 1/3), ×2, 12 cm⁻¹, 2.3 km/s, 5.7 ps, 5.0%; branch 2 at q = (0, 0, 1/3), ×2, 12 cm⁻¹, 2.3 km/s, 5.7 ps, 5.0%; branch 1 at q = (1/9, 0, 0), ×6, 15 cm⁻¹, 2.0 km/s, 1.8 ps, 4.9%; branch 2 at q = (0, 1/9, 1/3), ×6, 22 cm⁻¹, 2.3 km/s, 1.0 ps, 3.3%; branch 1 at q = (0, 1/9, 1/3), ×6, 19 cm⁻¹, 1.9 km/s, 1.3 ps, 2.9%; branch 2 at q = (1/9, 0, 1/3), ×6, 23 cm⁻¹, 2.4 km/s, 0.82 ps, 2.8%. The modes nearest Γ also stand for the longer waves that the mesh misses, so their shares, and those of the lowest frequencies, depend on the mesh. The four-phonon rates are sampled at random, so the lifetime and share of a mode that is scattered mostly that way can be far off.", "It would be 34% higher without four-phonon scattering, the same with one isotope of each element, and the same by relaxation times, which treat every collision as resisting the flow. Tunnelling between modes gives 94% of it, or 0.74 W/(m K), which is left out of the shares of the heat above. In grains of 100 nm, whose walls scatter every phonon, it is 0.79 W/(m K), or 100% as much. That includes 0.74 W/(m K) of tunnelling, which was calculated again with the walls' scattering added to the modes' widths. Of the heat in those grains, tunnelling aside, half is carried below 30 cm⁻¹ and nine tenths below 152, and the lowest three branches carry 70%. Tunnelling isn't calculated again for the mean values without four-phonon scattering and with one isotope of each element, but is held at 0.74 W/(m K).", "By the fitted force constants, the lowest optical mode at Γ is 48 cm⁻¹, moving the atoms mostly perpendicular to c, with 49% of its kinetic energy on K (47% on K2) and 48% on O (14% on O2 and 14% on O3); and the lowest mode of the waves that double the cell, at q = (0, 1/2, 1), is 40 cm⁻¹, moving the atoms mostly perpendicular to c, with 54% of its kinetic energy on K (53% on K2) and 39% on O (18% on O3 and 11% on O2). Under 40 cm⁻¹ the fit can be off by tens of cm⁻¹, and can hide a weak instability. A mode can be low because its atoms are heavy, so these shares needn't show which atom is held most loosely.", "At 600 K its phonons are strongly damped. Heat then also shifts their frequencies, which is left out, and can change the value by a third or more. The widths and the four-phonon share may be too high, and the conductivity too low, since the crystal has stiff bonds, with phonons up to 1024 cm⁻¹, and where such bonds swing, as in a molecular ion, this method can overstate four-phonon scattering.", "A separate calculation of its harmonic spectrum, by frozen waves, found no imaginary mode at its own wavevectors.", "The remaining notes are on the crystal's structure and ground state.", "At its size, the gap in r²SCAN is typically 20 to 40% too narrow, by our tests, and can be under half the real one."]}, "run_times": {"this_property": ["Drawing of randomly displaced supercells: 1 s on 4 vCPUs (Intel Xeon).", "r²SCAN single point, 110 runs: from 8 s (39 atoms, 12 k-points) to 41 s (65 atoms, 18 k-points) on 16 vCPUs, summing to 26 min.", "r²SCAN single point, 2 runs (39 atoms, 9 k-points): 21 s each on 4 vCPUs (AMD EPYC).", "r²SCAN DFPT permittivity and Born charges with their ground state (13 atoms, 128 k-points, further k-points of its own for the field's response): 23 s on 16 vCPUs (AMD EPYC).", "phono3py and FourPhonon, phonon Boltzmann transport with three-phonon scattering and randomly sampled four-phonon processes, after a fit of force constants to given forces (13 atoms, 729 three-phonon q-points): 4.2 min on 16 vCPUs (AMD EPYC).", "Together these used 8.1 vCPU-hours."]}}